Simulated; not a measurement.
{"material": "amorphous C₅₂Si₂₅H₂₃ at 2.574 g/cm³", "nominal_atomic_percent": {"C": 52.0, "H": 23.0, "Si": 25.0}, "how_its_cells_were_made": "Learned potentials (NEPs) cooled 6 melts of about 122 atoms (starting temperature 3900 to 4000 K) at 8.5 to 35 K/ps, at the stated density. Of several coolings of each, the amorphous one of lowest energy was annealed by the learned potential PET-MAD. The amorphous ones were 5 from NEP89 and 1 from the NEP fitted to PBEsol. VASP, in r²SCAN+rVV10 without spin, then relaxed each glass's atoms at 0 K. Springs hindered gas molecules from forming while it was hot. The density is an input. So fast a quench leaves far more dangling bonds than a real film has, and the composition may really crystallise or unmix.", "cell": "Number 3 of 6. One cell's values scatter about the glass's.", "atoms_in_the_cell": {"C": 63, "H": 28, "Si": 31}, "structure": {"method": "A learned potential's quench, last relaxed in r²SCAN+rVV10 by our DFT code.", "cubic_cell_side_angstrom": 10.222, "positions_angstrom": {"C": [[3.49, 1.04, 3.88], [1.4, 7.98, 0.54], [0.85, 0.26, 1.74], [1.05, 5.0, 9.85], [6.2, 6.02, 4.82], [1.11, 8.11, 1.99], [5.03, 8.68, 4.67], [9.44, 3.71, 4.08], [4.52, 4.41, 1.47], [1.7, 0.32, 7.93], [9.01, 3.2, 8.24], [6.86, 0.59, 4.69], [8.85, 5.64, 6.09], [6.46, 5.78, 7.93], [9.66, 2.85, 6.9], [0.65, 7.85, 4.84], [7.36, 1.13, 7.92], [8.12, 1.04, 3.93], [1.98, 1.52, 8.6], [0.83, 1.4, 2.51], [2.08, 3.95, 0.09], [0.54, 9.26, 2.42], [2.04, 3.55, 2.89], [2.34, 2.76, 7.8], [8.27, 5.25, 2.48], [4.71, 1.14, 6.6], [7.99, 8.32, 3.56], [3.19, 6.22, 3.62], [9.9, 7.64, 8.15], [7.32, 8.24, 6.56], [1.3, 0.32, 6.5], [6.86, 3.34, 6.05], [8.7, 0.33, 7.76], [3.61, 6.55, 6.56], [1.73, 2.65, 0.6], [6.55, 0.27, 8.88], [1.54, 9.25, 10.0], [4.66, 8.64, 7.96], [7.65, 8.05, 9.55], [5.51, 9.58, 8.8], [0.91, 5.16, 8.29], [5.94, 6.99, 2.3], [7.15, 4.33, 2.0], [4.95, 3.27, 2.38], [1.75, 1.48, 10.01], [9.48, 0.63, 4.55], [1.54, 9.29, 8.62], [1.4, 4.77, 5.58], [8.56, 0.68, 0.43], [1.49, 2.53, 1.97], [3.47, 6.0, 9.17], [7.35, 8.88, 0.34], [9.4, 4.47, 2.96], [6.3, 3.56, 3.04], [4.84, 3.32, 8.35], [7.66, 2.63, 8.56], [5.59, 10.0, 2.08], [4.12, 3.77, 5.22], [0.52, 1.22, 3.95], [6.16, 0.79, 1.07], [7.17, 0.16, 0.07], [1.45, 0.25, 0.45], [1.16, 8.06, 7.82]], "H": [[5.29, 9.23, 9.81], [4.34, 3.94, 0.51], [4.61, 0.72, 7.6], [0.44, 7.54, 0.22], [4.24, 0.45, 5.91], [9.34, 0.1, 10.18], [3.04, 0.68, 2.94], [8.63, 5.85, 1.61], [9.69, 3.2, 9.09], [0.09, 4.89, 0.14], [6.38, 8.48, 7.05], [6.68, 1.6, 1.58], [4.94, 2.35, 8.85], [7.55, 3.62, 1.27], [5.0, 2.38, 1.76], [9.86, 7.63, 9.25], [5.35, 1.23, 0.5], [8.77, 1.74, 0.3], [8.18, 2.12, 3.81], [7.5, 2.6, 9.63], [4.7, 9.51, 1.63], [8.52, 5.48, 9.63], [9.38, 0.63, 8.57], [3.7, 8.66, 8.5], [6.76, 2.6, 3.24], [8.69, 0.48, 1.48], [8.06, 0.66, 2.92], [0.0, 4.42, 2.26]], "Si": [[2.0, 1.16, 5.02], [6.79, 8.57, 2.06], [3.65, 2.87, 3.64], [8.61, 3.81, 5.72], [9.48, 5.75, 7.86], [0.12, 6.05, 5.05], [1.46, 6.94, 3.37], [5.89, 4.21, 4.77], [6.47, 3.89, 7.82], [2.2, 6.47, 7.85], [3.94, 8.39, 6.17], [4.76, 6.65, 8.04], [7.36, 6.54, 3.46], [8.42, 8.71, 7.93], [1.6, 8.74, 6.11], [4.87, 7.03, 3.81], [3.13, 5.34, 5.27], [7.21, 6.26, 9.57], [2.88, 5.04, 2.08], [1.04, 3.79, 7.11], [6.91, 8.97, 4.96], [2.24, 6.29, 0.31], [5.13, 0.13, 3.83], [3.91, 2.75, 6.8], [9.72, 9.01, 3.94], [7.18, 6.42, 6.33], [9.77, 1.0, 6.41], [6.5, 1.5, 6.25], [1.0, 3.42, 4.37], [5.94, 5.54, 1.19], [3.3, 4.09, 8.98]]}}, "density": {"method": "It's an input.", "g_per_cm3": 2.57}, "pressure": {"method": "The static pressure at that density, in r²SCAN+rVV10 by our DFT code.", "known_error": "It was within 1.5 GPa of VASP's in 19 films. It depends on the quench, and isn't a prediction of a deposited film's stress.", "gpa": 7.5}, "thermal_conductivity": {"method": "Calculated by the harmonic theory of Allen and Feldman, in r²SCAN+rVV10 without spin, by our plane-wave PAW DFT code. That relaxed the cell's atoms again at its volume, to 0.003 eV/Å, and found its force constants by perturbation theory, at 500 eV and the k-point (¼, ¼, ¼). They were interpolated to 4×4×4 wavevectors. The long-ranged forces of the Born charges are left out in this cell, and the levels there are smeared by 0.05 eV. A mode's diffusivity sums its couplings to the others by the heat flux, and we gave that sum's delta function a Gaussian's standard deviation of 2 meV, which is four spacings of the lower half of the modes. The modes have Bose–Einstein statistics, and the structure is frozen at every temperature. Anharmonicity, the long free paths of sound waves, any electrons' heat and a film's interfaces are left out.", "known_error": "It failed its check, and can read far too low. For 17 films of silicon nitride, silicon and carbon at room temperature, it gave a median 0.7 of the measured value, and 0.4 to 1.0 for eight in ten. It told them apart no better than one constant does. Hydrogenated silicon came out at a third of the measured value, and a bulk diamond-like carbon at under a tenth. Three carbon films read 0.8 to 1.5 at room temperature, and 0.4 to 0.9 at 100 K.", "cautions": ["Some of these results are doubtful; see the notes after them."], "at_300_k_w_per_m_k": 1.18, "along_x_y_and_z_at_300_k_w_per_m_k": [1.1, 1.22, 1.21], "by_temperature_w_per_m_k": {"100 K": 0.446, "150 K": 0.718, "200 K": 0.923, "250 K": 1.07, "300 K": 1.18, "400 K": 1.31, "500 K": 1.39, "600 K": 1.44}, "notes_on_the_results": {"cautions": ["In this cell, halving or doubling the Gaussian changes the value at 100 K by 16%.", "Its response to a field was very uneven, or off by over 10% by the program's estimate, so it was run again without the field."]}}, "run_times": ["r²SCAN+rVV10 relaxation, perturbation theory with a field and Allen–Feldman sums in our DFT code (122 atoms): 692 s on 16 vCPUs (AMD EPYC).", "r²SCAN+rVV10 relaxation, perturbation theory and Allen–Feldman sums in our DFT code (122 atoms): 621 s on 16 vCPUs (AMD EPYC)."]}